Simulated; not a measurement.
{"material": "monolayer MoTe₂ on Tl(0001)", "family": "contacts to monolayer semiconductors", "design": {"channel": "MoTe2", "contact": "Tl", "face": null}, "system": "monolayer MoTe₂ on Tl(0001)", "channel": "MoTe₂", "contact": "Tl", "contact_structure": "hcp", "contact_face": "(0001)", "method": "One unstrained sheet on a slab of the contact, relaxed in r²SCAN+rVV10 by our DFT code, with 0.1 eV of Gaussian smearing, from a structure that the learned potential PET-MAD had chosen and relaxed. The Fermi level and the electrostatic potential are from r²SCAN+rVV10 single points in our DFT code. The work of separation is from r²SCAN+rVV10 single points on the whole and its two parts, in our DFT code. The free sheet's HSE06 band edges, from our DFT code, with corrections for spin–orbit coupling and the k-mesh from r²SCAN+rVV10 in VASP 6.6.1 (our patched build), are placed by the electrostatic potential at the sheet's innermost atoms. The values are the cells' weighted mean. The sheet can shift the work function even of this contact's underside, so that is taken from a single point on each bare slab, with the contact's atoms left in place, in r²SCAN+rVV10 in our DFT code. The change in the vacuum level is counted from that bare underside too, so it includes any change that the sheet makes by moving the contact's top atoms.", "check_against_measurements": {"summary": "Against published spectra of 18 monolayers on clean conductors (such as those of Bruix et al.), hole barriers were 0.20 eV off (root mean square, and 0.64 at worst), and the change from one channel to another 0.13 eV off, while three monolayer transistors' electron barriers (Xing et al. and Liu et al.) were 0.16 to 0.63 eV under the calculated ones. The change from one contact to another is much less sure: in those spectra it was 0.23 eV off, no better than predicting no change (0.20), and in devices, mostly of thicker flakes that were calculated as one sheet, it was 0.34 eV off against 0.42, a gain that rests on one laboratory's series, with only 5 of 14 large calculated changes measured at half their size or more. One more measured contact gave no result, as its relaxation didn't settle. A later comparison, with one spectrum each of MoSSe, WSSe, PtTe₂, phosphorene, arsenene and PbI₂ (such as that of Sakano et al.), was worse: their hole barriers were 0.38 eV off (0.73 for phosphorene), and a change of channel 0.41 eV, against 0.73 for predicting none. Beyond those, only the dichalcogenides of Mo and W, PtSe₂, InSe and GaSe were compared. The other properties, the metallic compounds and most of the other contacts weren't.", "properties": {"electron barrier": {"bar": "missed, with an error of 0.23 eV in a change of contact in spectra, against 0.20 for predicting no change, though it met the bar in devices and, over all the spectra, for a change of channel", "least_change_taken_as_resolved": "0.45 eV"}, "hole barrier": {"bar": "missed, with an error of 0.23 eV in a change of contact in spectra, against 0.20 for predicting no change, though it met the bar in devices and, over all the spectra, for a change of channel", "least_change_taken_as_resolved": "0.45 eV"}}, "failed": {"a barrier's change between two contacts, against spectra": "an error in a change of 0.23 eV, against a bar of 0.40 and 0.20 for predicting no change, though it beat that against devices"}}, "limits": "This is an ideal, clean and static contact to an undoped sheet, unlike a metal that is evaporated straight onto one. The free sheet's edges are moved rigidly, which leaves out the contact's screening of the gap and the mixing of their states. Barriers read from transistors can be far lower. Only pure Fe, Co and Ni have spin, and no charge density wave is looked for, though a contact's free top layer can relax into one. A thin slab's work function and the change in its vacuum level swing with its thickness, and the sheet can settle differently on each slab. Here the two slabs' changes are 0.13 eV apart (3.7% of the work function).", "definitions": "The electron barrier is the sheet's conduction edge less the Fermi level, and the hole barrier the Fermi level less its valence edge. The spacing is between the two facing planes of atoms. The work of separation parts the two without letting either relax.", "free_sheet": {"structure": "2H", "lattice_A": [3.539, 3.539], "ionisation_energy_eV": 5.079, "electron_affinity_eV": 3.703}, "values": {"electron_barrier_eV": 0.404, "hole_barrier_eV": 0.972, "work_function_of_slab_underside_eV": 3.56, "vacuum_level_change_on_adding_sheet_eV": 0.548, "rigid_work_of_separation_J_per_m2": 0.499, "spacing_between_outer_planes_A": 3.147}, "cells": [{"contact_thickness": "4 planes", "contact_strains": [0.0088, 0.0088], "area_A2": 10.85, "weight": 0.5, "values": {"electron_barrier_eV": 0.45, "hole_barrier_eV": 0.926, "work_function_of_slab_underside_eV": 3.543, "vacuum_level_change_on_adding_sheet_eV": 0.614, "rigid_work_of_separation_J_per_m2": 0.499, "spacing_between_outer_planes_A": 3.181}, "largest_force_eV_per_A": 0.008, "structure_from_learned_potential": {"cell_A": [[3.539, 0.0, 0.0], [-1.769, 3.065, 0.0], [0.0, 0.0, 29.157]], "symbols": ["Mo", "Te", "Te", "Tl", "Tl", "Tl", "Tl"], "positions_A": [[1.929, -0.858, 20.365], [1.93, 1.182, 22.157], [1.932, 1.184, 18.561], [-0.139, -0.003, 15.296], [0.0, 2.043, 12.476], [0.0, 0.0, 9.779], [0.0, 2.043, 7.0]]}, "structure_after_dft": {"cell_A": [[3.539, 0.0, 0.0], [-1.769, 3.065, 0.0], [0.0, 0.0, 29.157]], "symbols": ["Mo", "Te", "Te", "Tl", "Tl", "Tl", "Tl"], "positions_A": [[1.897, -0.89, 20.225], [1.897, 1.153, 22.018], [1.897, 1.152, 18.424], [0.031, 0.034, 15.244], [0.0, 2.043, 12.542], [0.0, 0.0, 9.933], [0.0, 2.043, 7.246]]}}, {"contact_thickness": "5 planes", "contact_strains": [0.0088, 0.0088], "area_A2": 10.85, "weight": 0.5, "values": {"electron_barrier_eV": 0.358, "hole_barrier_eV": 1.018, "work_function_of_slab_underside_eV": 3.577, "vacuum_level_change_on_adding_sheet_eV": 0.481, "rigid_work_of_separation_J_per_m2": 0.499, "spacing_between_outer_planes_A": 3.114}, "largest_force_eV_per_A": 0.021, "structure_from_learned_potential": {"cell_A": [[3.539, 0.0, 0.0], [-1.769, 3.065, 0.0], [0.0, 0.0, 31.938]], "symbols": ["Mo", "Te", "Te", "Tl", "Tl", "Tl", "Tl", "Tl"], "positions_A": [[0.37, 2.465, 23.144], [0.37, 4.506, 24.938], [0.373, 4.508, 21.338], [-0.22, 0.133, 18.083], [0.0, 2.043, 15.251], [0.0, 0.0, 12.511], [0.0, 2.043, 9.784], [0.0, 0.0, 7.0]]}, "structure_after_dft": {"cell_A": [[3.539, 0.0, 0.0], [-1.769, 3.065, 0.0], [0.0, 0.0, 31.938]], "symbols": ["Mo", "Te", "Te", "Tl", "Tl", "Tl", "Tl", "Tl"], "positions_A": [[0.071, 2.001, 22.936], [0.071, 4.044, 24.731], [0.071, 4.044, 21.135], [0.017, -0.01, 18.021], [0.0, 2.043, 15.301], [0.0, 0.0, 12.648], [0.0, 2.043, 10.012], [0.0, 0.0, 7.306]]}}], "run_times": ["starting structure from the learned potential PET-MAD, 2 runs (7 to 8 atoms): 14 s each on 16 vCPUs (AMD EPYC).", "r²SCAN+rVV10 relaxation in our DFT code, 2 runs (7 to 8 atoms): 56 to 85 s each on 16 vCPUs (Intel Xeon).", "r²SCAN+rVV10 single point in our DFT code, 2 runs (7 to 8 atoms): 27 to 39 s each on 16 vCPUs (Intel Xeon).", "r²SCAN+rVV10 single points on the whole and its two parts in our DFT code, 2 runs (7 to 8 atoms): 14 to 58 s each on 16 vCPUs (AMD EPYC, Intel Xeon).", "single point in r²SCAN+rVV10, in our DFT code, 2 runs (4 to 5 atoms): 12 to 14 s each on 8 vCPUs (AMD EPYC, Intel Xeon)."]}